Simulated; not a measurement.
{"formula": "MgMnTi(PO4)3", "space_group": "Cc", "property": "orbital make-up of the electronic states", "method": {"name": "r²SCAN+U (U = 1.7 eV on Mn and 1.4 eV on Ti), with Löwdin's projections of the states", "program": "our DFT code", "known_error": "In our tests on eleven compounds of Cr to Ni, VASP's U, which acts on other orbitals than our DFT code's, gave the d states 1 to 9 points more of the valence edge, in one made the lowest empty state another band's, and moved the d states' centre up by up to 0.4 eV and the anion's p down by up to 0.6 in the five where those were compared, while another choice of orbitals often changes a share by 10 to 60% of itself."}, "notes": ["Our DFT code projects the states on free atoms' orbitals, made orthogonal by Löwdin's method, and our own script averages over energy, so counts and shares are approximate.", "A shell's centre is the mean energy of the middle 80% of its filled states, over all its element's atoms, and its marks are the means around their 10% and 90% points. Its count includes its share of the bonds, so a formally empty shell has one too.", "What a shell has below the lowest energy that is counted, as in the 2s bands of N, O and F, is left out, so its count can be short.", "Energies are from the valence-band top, and states are counted down to −12 eV. A shell may have gaps between its marks, so its centre is a mean and needn't be a level. Weight in a distant band can pull a mark far out, and the centre too.", "The U lowers the filled states of the shell that it acts on and raises the empty ones, so these figures depend on its size.", "The shares of the highest filled and the lowest empty state are means over any states that are degenerate with them. Those within 0.3 eV can differ, since a flatter band nearby can outweigh that state.", "The rest of the states lies in shells that aren't named, such as most elements' outer s, or in no orbital, as between the atoms. Most metals' empty p shells aren't projected on, so their neighbours' counts and shares take in part of that weight.", "The remaining notes are on the crystal's structure and ground state.", "In our tests on oxides, the gap in r²SCAN with a U missed measured ones by 0.5 eV on average, and was about as often too wide as too narrow.", "r²SCAN+U can choose the wrong magnetic order, or give one to a crystal that really has none.", "With a U, an order of the d orbitals can distort a crystal far more than it really does."], "caution": "The crystal's structure or ground state is in some doubt; see the notes after the results.", "values": {"filled_shells": {"Mn 3d": {"electrons_per_atom": 4.8, "centre_eV": -3.85, "lower_mark_eV": -7.0, "upper_mark_eV": -1.0}, "Ti 3d": {"electrons_per_atom": 1.9, "centre_eV": -5.08, "lower_mark_eV": -8.4, "upper_mark_eV": -2.3}, "P 3p": {"electrons_per_atom": 1.0, "centre_eV": -6.3, "lower_mark_eV": -7.6, "upper_mark_eV": -3.4}, "O 2p": {"electrons_per_atom": 5.1, "centre_eV": -4.06, "lower_mark_eV": -7.7, "upper_mark_eV": -1.6}}, "shares_within_0.3_eV_of_the_valence_band_top_percent": {"O 2p": 49, "Mn 3d": 43, "P 3p": 1, "the rest": 6}, "shares_within_0.3_eV_of_the_conduction_band_bottom_percent": {"Mn 3d": 60, "O 2p": 28, "P 3p": 2, "Ti 3d": 1, "the rest": 10}, "shares_of_the_highest_filled_state_percent": {"O 2p": 51, "Mn 3d": 42, "P 3p": 1, "the rest": 6}, "shares_of_the_lowest_empty_state_percent": {"Mn 3d": 62, "O 2p": 25, "P 3p": 2, "the rest": 11}, "other_spins_edge_below_the_valence_band_top_eV": 0.97, "other_spins_edge_above_the_conduction_band_bottom_eV": 1.02, "top_and_bottom_have_opposite_spins": false}, "structure": {"cell": {"a": 14.428, "b": 8.514, "c": 8.526, "beta": 124.41}, "sites": [["Mg", "4a", 0, 0.2475, 0], ["Mn", "4a", 0.1426, 0.2547, 0.8612], ["Ti", "4a", 0.3545, 0.2483, 0.6469], ["P", "4a", 0.0993, 0.399, 0.4526], ["P", "4a", 0.2462, 0.041, 0.2594], ["P", "4a", 0.3966, 0.3978, 0.0476], ["O", "4a", 0.0139, 0.3252, 0.2549], ["O", "4a", 0.083, 0.3487, 0.6028], ["O", "4a", 0.0831, 0.4201, 0.9356], ["O", "4a", 0.1525, 0.143, 0.1051], ["O", "4a", 0.1978, 0.0645, 0.8388], ["O", "4a", 0.2153, 0.3488, 0.4998], ["O", "4a", 0.2846, 0.3552, 0.0116], ["O", "4a", 0.3045, 0.0622, 0.6891], ["O", "4a", 0.3417, 0.1462, 0.4166], ["O", "4a", 0.4033, 0.3423, 0.8817], ["O", "4a", 0.4152, 0.4222, 0.5582], ["O", "4a", 0.4857, 0.3259, 0.2422]], "relaxed_in": "r²SCAN+U (U = 1.7 eV on Mn and 1.4 eV on Ti)", "starting_structure": "a calculated one from the Materials Project"}, "ground_state": {"method": "r²SCAN+U", "program": "our DFT code", "energy_above_hull_meV_per_atom": 24, "magnetic_order": "ferromagnetic"}, "notes_on_the_results": {"notes": ["The remaining notes are on the crystal's structure and ground state.", "The crystal's relaxation began in space group R3c with 36 atoms in the primitive cell, and didn't keep that symmetry.", "The gap depends on the magnetic order: on the k-points of the final runs in r²SCAN+U, an order with opposed spins at +4.3 meV per Mn has a gap about 0.4 eV wider than the given order's.", "The electrons with a U may settle in several states, and this is the lowest that a search found in this cell."]}, "run_times": {"this_property": ["Our DFT code, r²SCAN+U single point with density of states (36 atoms, 4×4×4 k-mesh, 8×8×8 k-mesh for the density of states, spin-polarised): 8.1 min on 16 vCPUs (AMD EPYC)."]}}